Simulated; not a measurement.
{"material": "amorphous Hf₀.₉Tm₀.₁O₁.₉₅ on 4H-SiC", "family": "amorphous insulators on GaN and silicon carbide", "design": {"channel": "4H-SiC", "host": "Hf", "guest": "Tm", "share": 0.1, "nitrogen": 0}, "what": "one periodic stack of amorphous Hf₀.₉Tm₀.₁O₁.₉₅ and 4H-SiC(0001), with two interfaces", "formula": "Hf32Tm4C120H24O82Si120", "method": "Quenched from the melt with the learned potential PET-MAD, and partly relaxed in r²SCAN (our DFT code) with the channel's inner planes held. The barriers use this stack's line-up, HSE06 edges for the channel, and dielectric-dependent PBE0 edges for the vibrating glass. The channel is two mirrored halves, whose backs are capped with hydrogen and face each other across a gap.", "check_against_measurements": {"summary": "Barriers for holes were compared with 18 photoemission values from three groups, mostly of simple oxides on GaN. A change of insulator within one group's values was 0.63 eV off, against 1.03 eV for predicting no change, but among the metal oxides alone it was hardly better than predicting no change. Barriers for electrons failed the same check (1.6 eV off, no better than no change), and oxynitrides, the interface's own dipole and the other properties are unchecked.", "properties": {"barrier for holes": {"bar": "missed, with an error in a change of 0.63 eV, where 0.5 was allowed and predicting no change gives 1.03", "least_change_taken_as_resolved": "0.65 eV"}}, "failed": {"barrier for electrons": "an error in a change of 1.63 eV, against a bar of 0.50 and 1.60 for predicting no change"}}, "known_limit": "Against 12 measured cases on GaN and SiC, ten of this method's conduction edges were within about 0.8 eV, as often high as low. MgO's was about 3 eV too low, and that of an oxide of Al and Ti 1.5 eV too high. So a change in the barrier for electrons between insulators was no better than predicting none. Where our DFT code holds a lanthanide's 4f shell in the core, it uses pslibrary's PAW files with an added f projector. That projector was set by agreement with VASP, so a repeat in VASP isn't wholly independent.", "caveats": ["The learned potential treated Tm as Lu. DFT has Tm with its 4f shell in the core, so the edges leave out any 4f levels.", "By our own rule, a cell is partly crystallised if its cations' strongest Bragg peak is over half a perfect crystal's. Glassy ones have 0.15 to 0.4 of it, and some lie between.", "The hybrid's gaps of these glasses can miss those of real films by about 2 eV either way. Silica's is 9.9 eV against a measured 8.9 (Afanas'ev and Stesmans, 2000), and MgO's barriers on GaN are 2.3 eV for holes and 0.1 for electrons, against a measured 1.2 and 2.8 (Supardan and colleagues, 2019)."], "against_photoemission": "This very pair wasn't compared. In the check's HfO₂ on 4H-SiC, the insulator's conduction edge over the channel's valence edge is 0.23 eV above one group's measured value, and the barrier for holes is 0.57 eV above one group's measured value. This design may miss by another amount.", "quench_ps": 13.8, "partly_crystallised": false, "strongest_bragg_peak_of_the_cations": 0.264, "barriers_ev": {"electrons": 0.601, "holes": 2.389}, "r2scan_gap_at_one_k_point_ev": 2.972, "largest_force_left_ev_angstrom": 0.091, "structure_from_learned_potential": {"lattice_angstrom": [[9.228, 5.328, 0.0], [-9.228, 5.328, 0.0], [0.0, 0.0, 44.652]], "sites_fractional": [["Si", 0.9961, 0.4955, 0.614], ["Si", 0.1603, 0.8318, 0.6141], ["Si", 0.9961, 0.9961, 0.6142], ["Si", 0.162, 0.3318, 0.6139], ["Si", 0.3297, 0.6651, 0.6142], ["Si", 0.3353, 0.1692, 0.6138], ["Si", 0.497, 0.4993, 0.6114], ["Si", 0.6621, 0.8289, 0.6142], ["Si", 0.4967, 0.998, 0.6149], ["Si", 0.6653, 0.3302, 0.6127], ["Si", 0.8272, 0.6613, 0.6132], ["Si", 0.8309, 0.1647, 0.614], ["C", 0.1635, 0.665, 0.6006], ["C", 0.33, 0.9992, 0.6004], ["C", 0.1651, 0.1656, 0.6006], ["C", 0.3287, 0.4989, 0.5997], ["C", 0.4961, 0.8309, 0.6002], ["C", 0.5001, 0.3333, 0.599], ["C", 0.6633, 0.6649, 0.5987], ["C", 0.8299, 0.9971, 0.6006], ["C", 0.6637, 0.1633, 0.5997], ["C", 0.8314, 0.4964, 0.5995], ["C", 0.9954, 0.8305, 0.5994], ["C", 0.9973, 0.3308, 0.5993], ["Si", 0.1663, 0.6665, 0.5577], ["Si", 0.3327, 0.9999, 0.5578], ["Si", 0.1662, 0.1663, 0.5577], ["Si", 0.3322, 0.5001, 0.5572], ["Si", 0.4991, 0.8328, 0.5577], ["Si", 0.5002, 0.3332, 0.5569], ["Si", 0.6663, 0.6668, 0.557], ["Si", 0.8326, 0.9994, 0.5578], ["Si", 0.6661, 0.1659, 0.5575], ["Si", 0.8332, 0.4993, 0.5573], ["Si", 0.9993, 0.8331, 0.5574], ["Si", 0.9994, 0.3328, 0.5573], ["C", 0.1667, 0.5, 0.5434], ["C", 0.3333, 0.8333, 0.5434], ["C", 0.1667, 1.0, 0.5434], ["C", 0.3333, 0.3333, 0.5434], ["C", 0.5, 0.6667, 0.5434], ["C", 0.5, 0.1667, 0.5434], ["C", 0.6667, 0.5, 0.5434], ["C", 0.8333, 0.8333, 0.5434], ["C", 0.6667, 1.0, 0.5434], ["C", 0.8333, 0.3333, 0.5434], ["C", 0.0, 0.6667, 0.5434], ["C", 0.0, 0.1667, 0.5434], ["Si", 0.1667, 0.5, 0.5009], ["Si", 0.3333, 0.8333, 0.5009], ["Si", 0.1667, 1.0, 0.5009], ["Si", 0.3333, 0.3333, 0.5009], ["Si", 0.5, 0.6667, 0.5009], ["Si", 0.5, 0.1667, 0.5009], ["Si", 0.6667, 0.5, 0.5009], ["Si", 0.8333, 0.8333, 0.5009], ["Si", 0.6667, 1.0, 0.5009], ["Si", 0.8333, 0.3333, 0.5009], ["Si", 0.0, 0.6667, 0.5009], ["Si", 0.0, 0.1667, 0.5009], ["C", 0.1667, 0.6667, 0.4868], ["C", 0.3333, 0.0, 0.4868], ["C", 0.1667, 0.1667, 0.4868], ["C", 0.3333, 0.5, 0.4868], ["C", 0.5, 0.8333, 0.4868], ["C", 0.5, 0.3333, 0.4868], ["C", 0.6667, 0.6667, 0.4868], ["C", 0.8333, 0.0, 0.4868], ["C", 0.6667, 0.1667, 0.4868], ["C", 0.8333, 0.5, 0.4868], ["C", 0.0, 0.8333, 0.4868], ["C", 0.0, 0.3333, 0.4868], ["Si", 0.1667, 0.6667, 0.4445], ["Si", 0.3333, 0.0, 0.4445], ["Si", 0.1667, 0.1667, 0.4445], ["Si", 0.3333, 0.5, 0.4445], ["Si", 0.5, 0.8333, 0.4445], ["Si", 0.5, 0.3333, 0.4445], ["Si", 0.6667, 0.6667, 0.4445], ["Si", 0.8333, 0.0, 0.4445], ["Si", 0.6667, 0.1667, 0.4445], ["Si", 0.8333, 0.5, 0.4445], ["Si", 0.0, 0.8333, 0.4445], ["Si", 0.0, 0.3333, 0.4445], ["C", 1.0, 0.5, 0.4306], ["C", 0.1667, 0.8333, 0.4306], ["C", 0.0, 0.0, 0.4306], ["C", 0.1667, 0.3333, 0.4306], ["C", 0.3333, 0.6667, 0.4306], ["C", 0.3333, 0.1667, 0.4306], ["C", 0.5, 0.5, 0.4306], ["C", 0.6667, 0.8333, 0.4306], ["C", 0.5, 1.0, 0.4306], ["C", 0.6667, 0.3333, 0.4306], ["C", 0.8333, 0.6667, 0.4306], ["C", 0.8333, 0.1667, 0.4306], ["Si", 1.0, 0.5, 0.3882], ["Si", 0.1667, 0.8333, 0.3882], ["Si", 0.0, 0.0, 0.3882], ["Si", 0.1667, 0.3333, 0.3882], ["Si", 0.3333, 0.6667, 0.3882], ["Si", 0.3333, 0.1667, 0.3882], ["Si", 0.5, 0.5, 0.3882], ["Si", 0.6667, 0.8333, 0.3882], ["Si", 0.5, 1.0, 0.3882], ["Si", 0.6667, 0.3333, 0.3882], ["Si", 0.8333, 0.6667, 0.3882], ["Si", 0.8333, 0.1667, 0.3882], ["C", 0.1667, 0.6667, 0.374], ["C", 0.3333, 0.0, 0.374], ["C", 0.1667, 0.1667, 0.374], ["C", 0.3333, 0.5, 0.374], ["C", 0.5, 0.8333, 0.374], ["C", 0.5, 0.3333, 0.374], ["C", 0.6667, 0.6667, 0.374], ["C", 0.8333, 0.0, 0.374], ["C", 0.6667, 0.1667, 0.374], ["C", 0.8333, 0.5, 0.374], ["C", 0.0, 0.8333, 0.374], ["C", 0.0, 0.3333, 0.374], ["H", 0.1667, 0.6667, 0.3501], ["H", 0.3333, 0.0, 0.3501], ["H", 0.1667, 0.1667, 0.3501], ["H", 0.3333, 0.5, 0.3501], ["H", 0.5, 0.8333, 0.3501], ["H", 0.5, 0.3333, 0.3501], ["H", 0.6667, 0.6667, 0.3501], ["H", 0.8333, 0.0, 0.3501], ["H", 0.6667, 0.1667, 0.3501], ["H", 0.8333, 0.5, 0.3501], ["H", 0.0, 0.8333, 0.3501], ["H", 0.0, 0.3333, 0.3501], ["Si", 0.9985, 0.5012, 0.9991], ["Si", 0.1643, 0.834, 0.9998], ["Si", 0.0034, 0.0025, 0.0018], ["Si", 0.1715, 0.336, 0.0008], ["Si", 0.3317, 0.6669, 0.9998], ["Si", 0.3354, 0.1697, 0.9997], ["Si", 0.5057, 0.5067, 0.0002], ["Si", 0.6668, 0.8359, 0.9996], ["Si", 0.498, 0.0029, 0.0002], ["Si", 0.6685, 0.3366, 0.0001], ["Si", 0.8377, 0.6732, 0.0007], ["Si", 0.8343, 0.168, 0.0005], ["C", 0.1652, 0.6676, 0.0137], ["C", 0.3308, 0.0013, 0.014], ["C", 0.1697, 0.1697, 0.0147], ["C", 0.3363, 0.5028, 0.0141], ["C", 0.4993, 0.8348, 0.0134], ["C", 0.5016, 0.3365, 0.0137], ["C", 0.6694, 0.6711, 0.0143], ["C", 0.8343, 0.0017, 0.014], ["C", 0.6681, 0.1687, 0.0141], ["C", 0.8345, 0.503, 0.0139], ["C", 0.0029, 0.8371, 0.0154], ["C", 0.0023, 0.3358, 0.0135], ["Si", 0.1662, 0.6669, 0.0561], ["Si", 0.3324, 0.0001, 0.0563], ["Si", 0.1675, 0.1672, 0.0567], ["Si", 0.3339, 0.5005, 0.0564], ["Si", 0.4997, 0.8334, 0.056], ["Si", 0.5002, 0.3338, 0.0562], ["Si", 0.667, 0.6674, 0.0564], ["Si", 0.8331, 0.0001, 0.0564], ["Si", 0.6669, 0.167, 0.0563], ["Si", 0.8337, 0.5005, 0.0562], ["Si", 0.0008, 0.8339, 0.0569], ["Si", 0.0004, 0.334, 0.0562], ["C", 0.1667, 0.5, 0.0704], ["C", 0.3333, 0.8333, 0.0704], ["C", 0.1667, 1.0, 0.0704], ["C", 0.3333, 0.3333, 0.0704], ["C", 0.5, 0.6667, 0.0704], ["C", 0.5, 0.1667, 0.0704], ["C", 0.6667, 0.5, 0.0704], ["C", 0.8333, 0.8333, 0.0704], ["C", 0.6667, 1.0, 0.0704], ["C", 0.8333, 0.3333, 0.0704], ["C", 0.0, 0.6667, 0.0704], ["C", 0.0, 0.1667, 0.0704], ["Si", 0.1667, 0.5, 0.1128], ["Si", 0.3333, 0.8333, 0.1128], ["Si", 0.1667, 1.0, 0.1128], ["Si", 0.3333, 0.3333, 0.1128], ["Si", 0.5, 0.6667, 0.1128], ["Si", 0.5, 0.1667, 0.1128], ["Si", 0.6667, 0.5, 0.1128], ["Si", 0.8333, 0.8333, 0.1128], ["Si", 0.6667, 1.0, 0.1128], ["Si", 0.8333, 0.3333, 0.1128], ["Si", 0.0, 0.6667, 0.1128], ["Si", 0.0, 0.1667, 0.1128], ["C", 0.1667, 0.6667, 0.1269], ["C", 0.3333, 0.0, 0.1269], ["C", 0.1667, 0.1667, 0.1269], ["C", 0.3333, 0.5, 0.1269], ["C", 0.5, 0.8333, 0.1269], ["C", 0.5, 0.3333, 0.1269], ["C", 0.6667, 0.6667, 0.1269], ["C", 0.8333, 0.0, 0.1269], ["C", 0.6667, 0.1667, 0.1269], ["C", 0.8333, 0.5, 0.1269], ["C", 0.0, 0.8333, 0.1269], ["C", 0.0, 0.3333, 0.1269], ["Si", 0.1667, 0.6667, 0.1692], ["Si", 0.3333, 0.0, 0.1692], ["Si", 0.1667, 0.1667, 0.1692], ["Si", 0.3333, 0.5, 0.1692], ["Si", 0.5, 0.8333, 0.1692], ["Si", 0.5, 0.3333, 0.1692], ["Si", 0.6667, 0.6667, 0.1692], ["Si", 0.8333, 0.0, 0.1692], ["Si", 0.6667, 0.1667, 0.1692], ["Si", 0.8333, 0.5, 0.1692], ["Si", 0.0, 0.8333, 0.1692], ["Si", 0.0, 0.3333, 0.1692], ["C", 1.0, 0.5, 0.1831], ["C", 0.1667, 0.8333, 0.1831], ["C", 0.0, 0.0, 0.1831], ["C", 0.1667, 0.3333, 0.1831], ["C", 0.3333, 0.6667, 0.1831], ["C", 0.3333, 0.1667, 0.1831], ["C", 0.5, 0.5, 0.1831], ["C", 0.6667, 0.8333, 0.1831], ["C", 0.5, 1.0, 0.1831], ["C", 0.6667, 0.3333, 0.1831], ["C", 0.8333, 0.6667, 0.1831], ["C", 0.8333, 0.1667, 0.1831], ["Si", 1.0, 0.5, 0.2256], ["Si", 0.1667, 0.8333, 0.2256], ["Si", 0.0, 0.0, 0.2256], ["Si", 0.1667, 0.3333, 0.2256], ["Si", 0.3333, 0.6667, 0.2256], ["Si", 0.3333, 0.1667, 0.2256], ["Si", 0.5, 0.5, 0.2256], ["Si", 0.6667, 0.8333, 0.2256], ["Si", 0.5, 1.0, 0.2256], ["Si", 0.6667, 0.3333, 0.2256], ["Si", 0.8333, 0.6667, 0.2256], ["Si", 0.8333, 0.1667, 0.2256], ["C", 0.1667, 0.6667, 0.2397], ["C", 0.3333, 0.0, 0.2397], ["C", 0.1667, 0.1667, 0.2397], ["C", 0.3333, 0.5, 0.2397], ["C", 0.5, 0.8333, 0.2397], ["C", 0.5, 0.3333, 0.2397], ["C", 0.6667, 0.6667, 0.2397], ["C", 0.8333, 0.0, 0.2397], ["C", 0.6667, 0.1667, 0.2397], ["C", 0.8333, 0.5, 0.2397], ["C", 0.0, 0.8333, 0.2397], ["C", 0.0, 0.3333, 0.2397], ["H", 0.1667, 0.6667, 0.2636], ["H", 0.3333, 0.0, 0.2636], ["H", 0.1667, 0.1667, 0.2636], ["H", 0.3333, 0.5, 0.2636], ["H", 0.5, 0.8333, 0.2636], ["H", 0.5, 0.3333, 0.2636], ["H", 0.6667, 0.6667, 0.2636], ["H", 0.8333, 0.0, 0.2636], ["H", 0.6667, 0.1667, 0.2636], ["H", 0.8333, 0.5, 0.2636], ["H", 0.0, 0.8333, 0.2636], ["H", 0.0, 0.3333, 0.2636], ["O", 0.9227, 0.9812, 0.9121], ["O", 0.657, 0.3448, 0.7069], ["O", 0.995, 0.1846, 0.792], ["Hf", 0.7171, 0.7534, 0.8145], ["Hf", 0.1493, 0.1173, 0.8064], ["Hf", 0.2739, 0.1584, 0.8774], ["O", 0.7965, 0.5279, 0.7603], ["O", 0.6479, 0.8736, 0.8918], ["Hf", 0.9614, 0.0467, 0.746], ["O", 0.2735, 0.3486, 0.8006], ["O", 0.9447, 0.5463, 0.8498], ["O", 0.0201, 0.7024, 0.9071], ["Hf", 0.251, 0.9928, 0.7421], ["Hf", 0.7613, 0.114, 0.7998], ["O", 0.6086, 0.1207, 0.9129], ["O", 0.3139, 0.6531, 0.9634], ["O", 0.8588, 0.8676, 0.7213], ["Hf", 0.4609, 0.1049, 0.8027], ["O", 0.824, 0.7823, 0.8572], ["O", 0.3413, 0.1792, 0.9625], ["O", 0.4288, 0.5637, 0.9098], ["O", 0.3295, 0.8399, 0.9186], ["O", 0.4884, 0.4962, 0.6484], ["O", 0.6648, 0.8369, 0.9631], ["Hf", 0.8205, 0.5987, 0.8763], ["O", 0.0721, 0.2109, 0.7165], ["O", 0.9655, 0.3057, 0.9143], ["Hf", 0.3943, 0.0498, 0.9292], ["Hf", 0.7783, 0.2703, 0.682], ["Hf", 0.731, 0.6596, 0.7368], ["O", 0.7538, 0.9505, 0.8265], ["O", 0.9999, 0.9935, 0.6509], ["O", 0.9527, 0.3945, 0.7084], ["O", 0.1581, 0.3347, 0.651], ["O", 0.1811, 0.3256, 0.9635], ["O", 0.8452, 0.1742, 0.9632], ["Hf", 0.7778, 0.29, 0.9327], ["Hf", 0.5762, 0.9583, 0.7375], ["Hf", 0.1343, 0.4765, 0.6819], ["O", 0.8311, 0.1747, 0.6504], ["O", 0.5095, 0.5159, 0.9633], ["O", 0.0124, 0.0086, 0.9649], ["Hf", 0.9653, 0.3832, 0.8702], ["O", 0.6873, 0.1087, 0.7087], ["Hf", 0.1015, 0.4044, 0.799], ["O", 0.4038, 0.7923, 0.8607], ["O", 0.5727, 0.3348, 0.8], ["O", 0.8169, 0.1471, 0.8707], ["O", 0.8562, 0.6985, 0.9652], ["O", 0.1884, 0.1484, 0.7582], ["O", 0.4373, 0.2584, 0.9097], ["O", 0.9023, 0.6469, 0.7137], ["O", 0.8143, 0.4162, 0.8968], ["Tm", 0.1656, 0.1603, 0.6785], ["O", 0.3552, 0.3816, 0.8642], ["O", 0.5391, 0.9794, 0.7831], ["O", 0.979, 0.9265, 0.7876], ["Hf", 0.4628, 0.4096, 0.8267], ["O", 0.645, 0.8089, 0.6505], ["O", 0.1853, 0.246, 0.9091], ["O", 0.176, 0.4604, 0.7572], ["O", 0.6145, 0.5767, 0.6987], ["O", 0.3628, 0.2666, 0.7073], ["Tm", 0.3211, 0.8518, 0.6795], ["O", 0.4493, 0.1447, 0.7584], ["Hf", 0.982, 0.8373, 0.9333], ["Tm", 0.9599, 0.8035, 0.6792], ["Hf", 0.1679, 0.6537, 0.9357], ["Hf", 0.5054, 0.6633, 0.679], ["O", 0.6767, 0.3379, 0.9636], ["O", 0.1223, 0.783, 0.7547], ["O", 0.743, 0.2746, 0.7767], ["O", 0.8951, 0.3169, 0.8236], ["O", 0.3251, 0.6587, 0.653], ["Hf", 0.0537, 0.7791, 0.7989], ["Tm", 0.2136, 0.8094, 0.8754], ["O", 0.0749, 0.0972, 0.8512], ["O", 0.1636, 0.4667, 0.8425], ["O", 0.2455, 0.9861, 0.7916], ["O", 0.1482, 0.9746, 0.704], ["Hf", 0.617, 0.7339, 0.9246], ["O", 0.6081, 0.1126, 0.8329], ["O", 0.8411, 0.6572, 0.8088], ["O", 0.151, 0.8252, 0.9623], ["O", 0.1828, 0.989, 0.9094], ["O", 0.5133, 0.6211, 0.8316], ["O", 0.4876, 0.0143, 0.9647], ["O", 0.6632, 0.468, 0.8479], ["O", 0.765, 0.6857, 0.9127], ["Hf", 0.3661, 0.3629, 0.9347], ["O", 0.3153, 0.4886, 0.7013], ["O", 0.5202, 0.7866, 0.7127], ["O", 0.9961, 0.4997, 0.962], ["O", 0.1501, 0.8282, 0.6509], ["O", 0.169, 0.6541, 0.7046], ["Hf", 0.5221, 0.3656, 0.6776], ["O", 0.3933, 0.0373, 0.8765], ["Hf", 0.3467, 0.582, 0.8679], ["Hf", 0.6121, 0.3372, 0.7507], ["Hf", 0.8045, 0.4481, 0.8097], ["O", 0.3433, 0.1762, 0.8318], ["O", 0.996, 0.4831, 0.6507], ["Hf", 0.0119, 0.1701, 0.9361], ["O", 0.6602, 0.3245, 0.6503], ["O", 0.1212, 0.8465, 0.8387], ["O", 0.5075, 0.4537, 0.7513], ["O", 0.0205, 0.5558, 0.7894], ["O", 0.8183, 0.6522, 0.6489], ["O", 0.3893, 0.9458, 0.7221], ["O", 0.4881, 0.9922, 0.651], ["Hf", 0.5735, 0.0085, 0.873], ["Hf", 0.8663, 0.9854, 0.8684], ["O", 0.1695, 0.5678, 0.8937], ["Hf", 0.0119, 0.5779, 0.7374], ["Hf", 0.2901, 0.3672, 0.7398], ["O", 0.6754, 0.7363, 0.7717], ["O", 0.7778, 0.0349, 0.7586], ["O", 0.3534, 0.1945, 0.6507]]}, "structure_after_r2scan": {"lattice_angstrom": [[9.228, 5.328, 0.0], [-9.228, 5.328, 0.0], [0.0, 0.0, 44.652]], "sites_fractional": [["Si", 0.9977, 0.4964, 0.6134], ["Si", 0.1596, 0.83, 0.6127], ["Si", 0.9966, 0.9954, 0.6141], ["Si", 0.1624, 0.3314, 0.614], ["Si", 0.3306, 0.666, 0.6145], ["Si", 0.3359, 0.1686, 0.6133], ["Si", 0.4974, 0.4993, 0.6115], ["Si", 0.6617, 0.8284, 0.6145], ["Si", 0.497, 0.9981, 0.6148], ["Si", 0.6673, 0.33, 0.6126], ["Si", 0.8279, 0.6617, 0.6129], ["Si", 0.8315, 0.1648, 0.6139], ["C", 0.165, 0.6649, 0.6], ["C", 0.3304, 0.9988, 0.6001], ["C", 0.1653, 0.1653, 0.6006], ["C", 0.3292, 0.4989, 0.6], ["C", 0.4968, 0.8314, 0.6004], ["C", 0.5014, 0.3337, 0.5991], ["C", 0.6634, 0.665, 0.5988], ["C", 0.8302, 0.9967, 0.6009], ["C", 0.6642, 0.1629, 0.5996], ["C", 0.8323, 0.4969, 0.5993], ["C", 0.9953, 0.8305, 0.5989], ["C", 0.9979, 0.3305, 0.5993], ["Si", 0.1667, 0.6663, 0.5575], ["Si", 0.3328, 0.9998, 0.5576], ["Si", 0.1662, 0.1662, 0.5577], ["Si", 0.3322, 0.5002, 0.5574], ["Si", 0.4992, 0.8328, 0.5578], ["Si", 0.5006, 0.3334, 0.557], ["Si", 0.6663, 0.6668, 0.5571], ["Si", 0.8325, 0.999, 0.5579], ["Si", 0.6662, 0.1657, 0.5575], ["Si", 0.8333, 0.4993, 0.5572], ["Si", 0.9991, 0.833, 0.5572], ["Si", 0.9996, 0.3327, 0.5573], ["C", 0.1667, 0.5, 0.5434], ["C", 0.3333, 0.8333, 0.5434], ["C", 0.1667, 1.0, 0.5434], ["C", 0.3333, 0.3333, 0.5434], ["C", 0.5, 0.6667, 0.5434], ["C", 0.5, 0.1667, 0.5434], ["C", 0.6667, 0.5, 0.5434], ["C", 0.8333, 0.8333, 0.5434], ["C", 0.6667, 1.0, 0.5434], ["C", 0.8333, 0.3333, 0.5434], ["C", 0.0, 0.6667, 0.5434], ["C", 0.0, 0.1667, 0.5434], ["Si", 0.1667, 0.5, 0.5009], ["Si", 0.3333, 0.8333, 0.5009], ["Si", 0.1667, 1.0, 0.5009], ["Si", 0.3333, 0.3333, 0.5009], ["Si", 0.5, 0.6667, 0.5009], ["Si", 0.5, 0.1667, 0.5009], ["Si", 0.6667, 0.5, 0.5009], ["Si", 0.8333, 0.8333, 0.5009], ["Si", 0.6667, 1.0, 0.5009], ["Si", 0.8333, 0.3333, 0.5009], ["Si", 0.0, 0.6667, 0.5009], ["Si", 0.0, 0.1667, 0.5009], ["C", 0.1667, 0.6667, 0.4868], ["C", 0.3333, 0.0, 0.4868], ["C", 0.1667, 0.1667, 0.4868], ["C", 0.3333, 0.5, 0.4868], ["C", 0.5, 0.8333, 0.4868], ["C", 0.5, 0.3333, 0.4868], ["C", 0.6667, 0.6667, 0.4868], ["C", 0.8333, 0.0, 0.4868], ["C", 0.6667, 0.1667, 0.4868], ["C", 0.8333, 0.5, 0.4868], ["C", 0.0, 0.8333, 0.4868], ["C", 0.0, 0.3333, 0.4868], ["Si", 0.1667, 0.6667, 0.4445], ["Si", 0.3333, 0.0, 0.4445], ["Si", 0.1667, 0.1667, 0.4445], ["Si", 0.3333, 0.5, 0.4445], ["Si", 0.5, 0.8333, 0.4445], ["Si", 0.5, 0.3333, 0.4445], ["Si", 0.6667, 0.6667, 0.4445], ["Si", 0.8333, 0.0, 0.4445], ["Si", 0.6667, 0.1667, 0.4445], ["Si", 0.8333, 0.5, 0.4445], ["Si", 0.0, 0.8333, 0.4445], ["Si", 0.0, 0.3333, 0.4445], ["C", 1.0, 0.5, 0.4306], ["C", 0.1667, 0.8333, 0.4306], ["C", 0.0, 0.0, 0.4306], ["C", 0.1667, 0.3333, 0.4306], ["C", 0.3333, 0.6667, 0.4306], ["C", 0.3333, 0.1667, 0.4306], ["C", 0.5, 0.5, 0.4306], ["C", 0.6667, 0.8333, 0.4306], ["C", 0.5, 1.0, 0.4306], ["C", 0.6667, 0.3333, 0.4306], ["C", 0.8333, 0.6667, 0.4306], ["C", 0.8333, 0.1667, 0.4306], ["Si", 1.0, 0.5, 0.3882], ["Si", 0.1667, 0.8333, 0.3882], ["Si", 0.0, 0.0, 0.3882], ["Si", 0.1667, 0.3333, 0.3882], ["Si", 0.3333, 0.6667, 0.3882], ["Si", 0.3333, 0.1667, 0.3882], ["Si", 0.5, 0.5, 0.3882], ["Si", 0.6667, 0.8333, 0.3882], ["Si", 0.5, 1.0, 0.3882], ["Si", 0.6667, 0.3333, 0.3882], ["Si", 0.8333, 0.6667, 0.3882], ["Si", 0.8333, 0.1667, 0.3882], ["C", 0.1667, 0.6667, 0.374], ["C", 0.3333, 0.0, 0.374], ["C", 0.1667, 0.1667, 0.374], ["C", 0.3333, 0.5, 0.374], ["C", 0.5, 0.8333, 0.374], ["C", 0.5, 0.3333, 0.374], ["C", 0.6667, 0.6667, 0.374], ["C", 0.8333, 0.0, 0.374], ["C", 0.6667, 0.1667, 0.374], ["C", 0.8333, 0.5, 0.374], ["C", 0.0, 0.8333, 0.374], ["C", 0.0, 0.3333, 0.374], ["H", 0.1667, 0.6667, 0.3501], ["H", 0.3333, 0.0, 0.3501], ["H", 0.1667, 0.1667, 0.3501], ["H", 0.3333, 0.5, 0.3501], ["H", 0.5, 0.8333, 0.3501], ["H", 0.5, 0.3333, 0.3501], ["H", 0.6667, 0.6667, 0.3501], ["H", 0.8333, 0.0, 0.3501], ["H", 0.6667, 0.1667, 0.3501], ["H", 0.8333, 0.5, 0.3501], ["H", 0.0, 0.8333, 0.3501], ["H", 0.0, 0.3333, 0.3501], ["Si", 0.9991, 0.5001, 0.999], ["Si", 0.1652, 0.8331, 0.9999], ["Si", 0.0041, 0.0014, 0.0018], ["Si", 0.1721, 0.3348, 0.0009], ["Si", 0.333, 0.6661, 0.9999], ["Si", 0.336, 0.1684, 0.9999], ["Si", 0.5064, 0.506, 0.0002], ["Si", 0.6676, 0.835, 0.9997], ["Si", 0.499, 0.0015, 0.0002], ["Si", 0.6692, 0.3354, 0.9999], ["Si", 0.838, 0.6721, 0.0006], ["Si", 0.835, 0.167, 0.0005], ["C", 0.1661, 0.6667, 0.0136], ["C", 0.3318, 0.0003, 0.014], ["C", 0.1702, 0.1686, 0.0147], ["C", 0.3369, 0.502, 0.014], ["C", 0.5002, 0.834, 0.0135], ["C", 0.5025, 0.3358, 0.0135], ["C", 0.6701, 0.6702, 0.0142], ["C", 0.8351, 0.001, 0.0139], ["C", 0.6687, 0.1677, 0.0139], ["C", 0.8349, 0.5021, 0.0137], ["C", 0.0034, 0.8361, 0.0152], ["C", 0.003, 0.3349, 0.0134], ["Si", 0.1662, 0.6666, 0.0561], ["Si", 0.3324, 0.9998, 0.0562], ["Si", 0.1676, 0.1669, 0.0567], ["Si", 0.334, 0.5003, 0.0564], ["Si", 0.4998, 0.8332, 0.056], ["Si", 0.5005, 0.3337, 0.0561], ["Si", 0.6671, 0.6671, 0.0564], ["Si", 0.8332, 0.9999, 0.0564], ["Si", 0.6671, 0.1668, 0.0562], ["Si", 0.8337, 0.5003, 0.0561], ["Si", 0.0009, 0.8338, 0.0568], ["Si", 0.0005, 0.3338, 0.0561], ["C", 0.1667, 0.5, 0.0704], ["C", 0.3333, 0.8333, 0.0704], ["C", 0.1667, 1.0, 0.0704], ["C", 0.3333, 0.3333, 0.0704], ["C", 0.5, 0.6667, 0.0704], ["C", 0.5, 0.1667, 0.0704], ["C", 0.6667, 0.5, 0.0704], ["C", 0.8333, 0.8333, 0.0704], ["C", 0.6667, 1.0, 0.0704], ["C", 0.8333, 0.3333, 0.0704], ["C", 0.0, 0.6667, 0.0704], ["C", 0.0, 0.1667, 0.0704], ["Si", 0.1667, 0.5, 0.1128], ["Si", 0.3333, 0.8333, 0.1128], ["Si", 0.1667, 1.0, 0.1128], ["Si", 0.3333, 0.3333, 0.1128], ["Si", 0.5, 0.6667, 0.1128], ["Si", 0.5, 0.1667, 0.1128], ["Si", 0.6667, 0.5, 0.1128], ["Si", 0.8333, 0.8333, 0.1128], ["Si", 0.6667, 1.0, 0.1128], ["Si", 0.8333, 0.3333, 0.1128], ["Si", 0.0, 0.6667, 0.1128], ["Si", 0.0, 0.1667, 0.1128], ["C", 0.1667, 0.6667, 0.1269], ["C", 0.3333, 0.0, 0.1269], ["C", 0.1667, 0.1667, 0.1269], ["C", 0.3333, 0.5, 0.1269], ["C", 0.5, 0.8333, 0.1269], ["C", 0.5, 0.3333, 0.1269], ["C", 0.6667, 0.6667, 0.1269], ["C", 0.8333, 0.0, 0.1269], ["C", 0.6667, 0.1667, 0.1269], ["C", 0.8333, 0.5, 0.1269], ["C", 0.0, 0.8333, 0.1269], ["C", 0.0, 0.3333, 0.1269], ["Si", 0.1667, 0.6667, 0.1692], ["Si", 0.3333, 0.0, 0.1692], ["Si", 0.1667, 0.1667, 0.1692], ["Si", 0.3333, 0.5, 0.1692], ["Si", 0.5, 0.8333, 0.1692], ["Si", 0.5, 0.3333, 0.1692], ["Si", 0.6667, 0.6667, 0.1692], ["Si", 0.8333, 0.0, 0.1692], ["Si", 0.6667, 0.1667, 0.1692], ["Si", 0.8333, 0.5, 0.1692], ["Si", 0.0, 0.8333, 0.1692], ["Si", 0.0, 0.3333, 0.1692], ["C", 1.0, 0.5, 0.1831], ["C", 0.1667, 0.8333, 0.1831], ["C", 0.0, 0.0, 0.1831], ["C", 0.1667, 0.3333, 0.1831], ["C", 0.3333, 0.6667, 0.1831], ["C", 0.3333, 0.1667, 0.1831], ["C", 0.5, 0.5, 0.1831], ["C", 0.6667, 0.8333, 0.1831], ["C", 0.5, 1.0, 0.1831], ["C", 0.6667, 0.3333, 0.1831], ["C", 0.8333, 0.6667, 0.1831], ["C", 0.8333, 0.1667, 0.1831], ["Si", 1.0, 0.5, 0.2256], ["Si", 0.1667, 0.8333, 0.2256], ["Si", 0.0, 0.0, 0.2256], ["Si", 0.1667, 0.3333, 0.2256], ["Si", 0.3333, 0.6667, 0.2256], ["Si", 0.3333, 0.1667, 0.2256], ["Si", 0.5, 0.5, 0.2256], ["Si", 0.6667, 0.8333, 0.2256], ["Si", 0.5, 1.0, 0.2256], ["Si", 0.6667, 0.3333, 0.2256], ["Si", 0.8333, 0.6667, 0.2256], ["Si", 0.8333, 0.1667, 0.2256], ["C", 0.1667, 0.6667, 0.2397], ["C", 0.3333, 0.0, 0.2397], ["C", 0.1667, 0.1667, 0.2397], ["C", 0.3333, 0.5, 0.2397], ["C", 0.5, 0.8333, 0.2397], ["C", 0.5, 0.3333, 0.2397], ["C", 0.6667, 0.6667, 0.2397], ["C", 0.8333, 0.0, 0.2397], ["C", 0.6667, 0.1667, 0.2397], ["C", 0.8333, 0.5, 0.2397], ["C", 0.0, 0.8333, 0.2397], ["C", 0.0, 0.3333, 0.2397], ["H", 0.1667, 0.6667, 0.2636], ["H", 0.3333, 0.0, 0.2636], ["H", 0.1667, 0.1667, 0.2636], ["H", 0.3333, 0.5, 0.2636], ["H", 0.5, 0.8333, 0.2636], ["H", 0.5, 0.3333, 0.2636], ["H", 0.6667, 0.6667, 0.2636], ["H", 0.8333, 0.0, 0.2636], ["H", 0.6667, 0.1667, 0.2636], ["H", 0.8333, 0.5, 0.2636], ["H", 0.0, 0.8333, 0.2636], ["H", 0.0, 0.3333, 0.2636], ["O", 0.9263, 0.9798, 0.9121], ["O", 0.6512, 0.3279, 0.707], ["O", 0.0032, 0.184, 0.793], ["Hf", 0.7216, 0.7496, 0.8161], ["Hf", 0.1594, 0.113, 0.8077], ["Hf", 0.2792, 0.1541, 0.8775], ["O", 0.7976, 0.5295, 0.7598], ["O", 0.6485, 0.8665, 0.8919], ["Hf", 0.9731, 0.0493, 0.7485], ["O", 0.279, 0.3444, 0.8019], ["O", 0.9616, 0.559, 0.8506], ["O", 0.0219, 0.7005, 0.9072], ["Hf", 0.2647, 0.9869, 0.7417], ["Hf", 0.7697, 0.1147, 0.8007], ["O", 0.613, 0.118, 0.9131], ["O", 0.3168, 0.6529, 0.9634], ["O", 0.8858, 0.8772, 0.7219], ["Hf", 0.4732, 0.105, 0.8016], ["O", 0.8316, 0.7811, 0.8578], ["O", 0.342, 0.1763, 0.9626], ["O", 0.431, 0.5591, 0.9098], ["O", 0.3299, 0.8366, 0.9181], ["O", 0.4889, 0.4959, 0.6486], ["O", 0.668, 0.836, 0.9632], ["Hf", 0.8256, 0.5962, 0.8771], ["O", 0.0818, 0.2077, 0.7175], ["O", 0.9672, 0.3014, 0.9137], ["Hf", 0.3968, 0.0461, 0.9295], ["Hf", 0.7721, 0.2549, 0.6831], ["Hf", 0.7251, 0.6708, 0.7353], ["O", 0.7622, 0.9486, 0.8265], ["O", 0.0027, 0.9917, 0.651], ["O", 0.9507, 0.3892, 0.708], ["O", 0.1593, 0.3327, 0.6513], ["O", 0.1826, 0.3242, 0.9636], ["O", 0.8468, 0.1729, 0.963], ["Hf", 0.781, 0.2882, 0.9328], ["Hf", 0.5867, 0.9405, 0.7388], ["Hf", 0.1334, 0.48, 0.6812], ["O", 0.8332, 0.1746, 0.6503], ["O", 0.5111, 0.5151, 0.9631], ["O", 0.0144, 0.0071, 0.9649], ["Hf", 0.9723, 0.386, 0.8705], ["O", 0.6811, 0.0855, 0.7079], ["Hf", 0.109, 0.403, 0.7996], ["O", 0.404, 0.7877, 0.8603], ["O", 0.5746, 0.3351, 0.799], ["O", 0.8194, 0.1424, 0.8703], ["O", 0.8564, 0.6963, 0.9649], ["O", 0.2014, 0.1451, 0.7586], ["O", 0.4411, 0.2547, 0.9099], ["O", 0.8908, 0.6397, 0.7124], ["O", 0.8168, 0.4122, 0.8961], ["Tm", 0.1696, 0.1595, 0.6781], ["O", 0.3605, 0.3768, 0.8648], ["O", 0.552, 0.9767, 0.7835], ["O", 0.9914, 0.9291, 0.7883], ["Hf", 0.4672, 0.4058, 0.8274], ["O", 0.6419, 0.8071, 0.6509], ["O", 0.1884, 0.2408, 0.9095], ["O", 0.1851, 0.4579, 0.7583], ["O", 0.6171, 0.5663, 0.697], ["O", 0.3662, 0.2705, 0.7062], ["Tm", 0.3142, 0.8628, 0.6793], ["O", 0.4642, 0.1396, 0.7563], ["Hf", 0.9838, 0.8358, 0.9336], ["Tm", 0.9673, 0.8015, 0.6787], ["Hf", 0.1705, 0.6523, 0.9359], ["Hf", 0.5073, 0.6583, 0.6795], ["O", 0.6767, 0.3337, 0.9633], ["O", 0.1119, 0.7829, 0.7535], ["O", 0.7456, 0.274, 0.778], ["O", 0.9012, 0.3203, 0.8243], ["O", 0.327, 0.6624, 0.6534], ["Hf", 0.0611, 0.7787, 0.7993], ["Tm", 0.2126, 0.8048, 0.8748], ["O", 0.0813, 0.0989, 0.8517], ["O", 0.1705, 0.4647, 0.843], ["O", 0.2613, 0.9787, 0.7906], ["O", 0.1848, 0.9689, 0.7], ["Hf", 0.6171, 0.7284, 0.9255], ["O", 0.6112, 0.1081, 0.8332], ["O", 0.8488, 0.6587, 0.8086], ["O", 0.1523, 0.8235, 0.9622], ["O", 0.1855, 0.9849, 0.9092], ["O", 0.517, 0.617, 0.8323], ["O", 0.4887, 0.0099, 0.9646], ["O", 0.673, 0.467, 0.8471], ["O", 0.7649, 0.6822, 0.9125], ["Hf", 0.3676, 0.3574, 0.9352], ["O", 0.3164, 0.4954, 0.7019], ["O", 0.5772, 0.7683, 0.7186], ["O", 0.9969, 0.4975, 0.9618], ["O", 0.1451, 0.821, 0.6492], ["O", 0.161, 0.6558, 0.7034], ["Hf", 0.5277, 0.3632, 0.6767], ["O", 0.3973, 0.0336, 0.8768], ["Hf", 0.3522, 0.58, 0.8684], ["Hf", 0.6143, 0.3423, 0.7506], ["Hf", 0.8094, 0.4493, 0.8096], ["O", 0.3532, 0.173, 0.8318], ["O", 0.0023, 0.4876, 0.6499], ["Hf", 0.0151, 0.1687, 0.9364], ["O", 0.6648, 0.3224, 0.6501], ["O", 0.1322, 0.8664, 0.8383], ["O", 0.5104, 0.4583, 0.7508], ["O", 0.0253, 0.5562, 0.7891], ["O", 0.8203, 0.6552, 0.6486], ["O", 0.391, 0.9109, 0.7251], ["O", 0.4882, 0.9944, 0.651], ["Hf", 0.5768, 0.0048, 0.8734], ["Hf", 0.873, 0.9849, 0.8686], ["O", 0.1725, 0.5647, 0.894], ["Hf", 0.0029, 0.578, 0.7363], ["Hf", 0.2933, 0.366, 0.7393], ["O", 0.6865, 0.7427, 0.7732], ["O", 0.7905, 0.0435, 0.7588], ["O", 0.3543, 0.1932, 0.6501]]}, "definitions": "The barrier for holes is the channel's valence edge less the insulator's, and that for electrons is the insulator's conduction edge less the channel's. By our own rule, the glass's valence edge passes over one filled level for every 20 anions, which in oxides usually puts it 0.2 to 0.7 eV under the highest, and with nitrogen can put it further. Its conduction edge passes over up to as many empty levels that are spread over fewer than ten atoms.", "run_times": ["r²SCAN and HSE06 on the channel's crystal in our DFT code (8 atoms): 8 s on 16 vCPUs (Intel Xeon).", "melt, quench and vibrations of the glass with PET-MAD, 6 runs (106 atoms): 1,986 to 2,251 s each on 4 vCPUs (AMD EPYC).", "r²SCAN relaxation of the glass in our DFT code, 6 runs (106 atoms): 213 to 810 s each on 16 vCPUs (AMD EPYC, Intel Xeon).", "levels of the glass in our DFT code, once with HSE06 and twice with dielectric-dependent PBE0, 6 runs (106 atoms): 457 to 835 s each on 16 vCPUs (AMD EPYC, Intel Xeon).", "melt and quench of the insulator on the channel with PET-MAD, 10 runs (286 atoms): 1,159 to 1,837 s each on 16 vCPUs (AMD EPYC).", "r²SCAN relaxation of the stack in our DFT code, 10 runs (382 atoms): 309 to 1,079 s each on 16 vCPUs (AMD EPYC, Intel Xeon)."]}